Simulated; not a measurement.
{"formula": "LiCeNi4", "space_group": "F-43m", "property": "Bader charges", "method": {"name": "r²SCAN, with Bader's analysis of the density", "program": "our DFT code", "known_error": "In our tests on over 100 crystals, our DFT code's and VASP's mean charges of an element differed by 0.01 e in the median, and by about 0.3 e at most, in perchlorates, where our DFT code's match a calculation with all the electrons."}, "notes": ["A Bader charge is not an oxidation state: in a salt it's usually smaller, and in an alloy it also counts how the atoms share the space.", "Our own script averages the atoms' charges, and gives any maximum of the density on a bond between two like atoms of a non-metal or metalloid to those atoms.", "Electrons between the atoms, as in an electride, count as an atom's unless the density has a maximum there.", "The remaining notes are on the crystal's structure and ground state.", "r²SCAN leaves the 4f electron of trivalent Ce at the Fermi level, which can make an insulator a metal. A partly filled 4f shell has several states in r²SCAN, and a calculation can end in one that is up to 0.1 eV per atom above the lowest."], "structure": {"cell": {"a": 6.873}, "sites": [["Li", "4a", 0, 0, 0], ["Ce", "4c", 0.25, 0.25, 0.25], ["Ni", "16e", 0.6261, 0.6261, 0.6261]], "relaxed_in": "r²SCAN", "starting_structure": "a calculated one from the Alexandria database"}, "values": {"mean_charges_e": {"Li": 0.85, "Ce": 1.23, "Ni": -0.52}, "mean_basin_volumes_Å3": {"Li": 3.4, "Ce": 19.0, "Ni": 14.7}}, "ground_state": {"method": "r²SCAN", "program": "our DFT code", "energy_above_hull_meV_per_atom": 0, "magnetic_order": "none"}, "run_times": {"this_property": ["Our DFT code, r²SCAN single point with Bader charges (6 atoms, 10×10×10 k-mesh): 13 s on 4 vCPUs (AMD EPYC)."]}}